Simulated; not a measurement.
{"formula": "UCu2Ge2", "space_group": "I4/mmm", "property": "band gap", "method": {"name": "HSE06, without phonons or spin–orbit coupling", "program": "dft", "known_error": "In our tests HSE06 closed several narrow gaps, of up to 0.3 eV, and an optical one of 0.75 eV. A zero can also be false where the real crystal has a lower symmetry."}, "notes": ["The remaining notes are on the crystal's structure and ground state.", "A partly filled 5f shell has several states in r²SCAN, and a calculation can end in one that is up to 0.1 eV per atom above the lowest, with another gap and another ranking of the magnetic orders. In our tests, r²SCAN's volumes for metals with moments on uranium ran from 4% too small to 7% too large.", "DFT can miss strong correlation in the 5f bands of uranium, so the real states at the Fermi level may be quite different.", "r²SCAN can give a metal moments that are too large, or that the real one lacks, and can choose the wrong order."], "caution": "The crystal's structure or ground state is in some doubt; see the notes after the results.", "structure": {"cell": {"a": 4.085, "c": 10.253}, "sites": [["U", "2a", 0, 0, 0], ["Cu", "4d", 0, 0.5, 0.25], ["Ge", "4e", 0, 0, 0.3785]], "relaxed_in": "r²SCAN", "starting_structure": "a calculated one from the Materials Project"}, "values": {"band_gap_eV": 0.0}, "measured": ["Measured: band gap 0 eV (ThCr2Si2 type, a metal, no gap)."], "ground_state": {"method": "r²SCAN", "program": "dft", "energy_above_hull_meV_per_atom": 0, "band_gap_eV": 0.0, "band_gap_with_spin_orbit_eV": 0.0, "magnetic_order": "antiferromagnetic"}, "notes_on_the_results": {"notes": ["The remaining notes are on the crystal's structure and ground state.", "The ground state's moments on uranium are the spins alone, without the orbital moments that spin–orbit coupling brings. The real moments on uranium, and their order, may be quite different, and in many such metals they vanish.", "In its magnetic order, a distortion strains the crystal by up to 1.2% and shifts atoms by up to 0.01 Å, which is averaged out in the structure that is given."]}, "run_times": {"this_property": ["HSE06 single point with band energies, 4 runs (20 atoms, 75 k-points, bands at 10 k-points, spin-polarised): 16 to 38 min each on 32 vCPUs (AMD EPYC), summing to 93 min.", "PBEsol+U single point, 3 runs (20 atoms, 12 k-points, spin-polarised): 24 to 32 s each on 4 vCPUs (AMD EPYC), summing to 85 s.", "PBEsol+U search for the lowest filling of the orbitals (20 atoms, 12 k-points, spin-polarised, light settings): 25 s on 4 vCPUs (AMD EPYC).", "Together these used 50 vCPU-hours."]}}